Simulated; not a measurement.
{"formula": "ZrSiO4", "space_group": "I4_1/a", "property": "point defect", "of": {"defect": "interstitial Zr"}, "method": {"name": "r²SCAN supercell at one k-point, searched from several starting structures in PBEsol, corrected for its size, and set against HSE06's band edges", "program": "VASP 6.6.1, with our DFT code for the band edges and the permittivity, and pydefect 0.10.1 for the correction", "known_error": "This sort of defect wasn't checked systematically, but donors' levels deeper than 0.1 eV were 0.4 eV from measured ones on average, and anion vacancies' 0.6 eV; formation energies were 0.5 eV off for Schottky and Frenkel pairs, nearly all in halides, and a like calculation of neutral oxygen vacancies was 0.8 eV off."}, "notes": ["Charges from +5 to −2 were calculated, in a supercell of 96 atoms whose images lie 9.5 Å apart. There, at one mean-value k-point, away from Γ, VASP relaxed 18 defect structures with PBEsol, and then, with r²SCAN, the best at each charge that the defect held. A relaxation stops, often at its first step in the second functional, once it is predicted to gain under 4 meV more in the first or 8 meV in the second, and that gain is counted. One that runs out of steps may have up to 50 meV left. The size correction (after Kumagai and Oba) uses a static permittivity of 13.6 to 15.6 by axis.", "The remaining notes are on the crystal's structure and ground state.", "The measured crystal that matches it was made under high pressure, and may be only metastable at normal pressure.", "A real form can lie above another if it is made at high pressure or temperature. DFT can also misrank two forms, as r²SCAN puts rutile above anatase, and hcp Co above bcc.", "The gap in r²SCAN is typically 20 to 30% too narrow, by our tests."], "caution": "Some of these results are doubtful; see the notes after them.", "structure": {"origin_choice": 2, "cell": {"a": 4.739, "c": 10.534}, "sites": [["Zr", "4a", 0, 0.25, 0.125], ["Si", "4b", 0, 0.25, 0.625], ["O", "16f", 0.1569, 0.0087, 0.2977]], "relaxed_in": "r²SCAN", "starting_structure": "a measured one from the Crystallography Open Database"}, "values": {"host_band_gap_eV": 5.98, "stable_charges": [4, 2, 1, 0, -2], "further_charges_may_be_stable": true, "transition_levels": [{"charges": "+4/+2", "above_valence_band_eV": 4.38, "below_conduction_band_eV": 1.6}, {"charges": "+2/+1", "above_valence_band_eV": 4.4, "below_conduction_band_eV": 1.58}, {"charges": "+1/0", "above_valence_band_eV": 5.12, "below_conduction_band_eV": 0.86}, {"charges": "0/-2", "above_valence_band_eV": 5.71, "below_conduction_band_eV": 0.27}], "formation_energy_with_fermi_level_at_valence_band_top_eV": {"+4": -8.58, "+3": -4.14, "+2": 0.18, "+1": 4.58, "0": 9.69, "-1": 15.43, "-2": 21.11}, "formation_energy_with_fermi_level_in_mid_gap_eV": 3.38, "growth_for_these_energies": {"favours_the_defect": "most", "chemical_potentials_from_elements_at_0_K_eV": {"Zr": -2.16}, "in_equilibrium_with": ["the phases into which the crystal would decompose, in its place", "elemental Si", "solid ZrO₂ from the Materials Project"]}, "opposite_growth": {"chemical_potentials_from_elements_at_0_K_eV": {"Zr": -9.03}, "in_equilibrium_with": ["the phases into which the crystal would decompose, in its place", "O₂ gas at 1000 K and 1 bar", "solid SiO₂ from the Materials Project"], "adds_to_formation_energy_eV": 6.86}, "unpaired_electrons": {"+4": 0, "+2": 0, "+1": 1, "0": 0, "-2": 0}, "capture_of_a_carrier": {"charge_before": 2, "captures": "hole", "zero_phonon_line_eV": 4.31, "relaxation_energy_eV": 1.95, "mean_phonon_energy_meV": 44, "huang_rhys_factor": null, "classical_barrier_to_nonradiative_capture_eV": 0.71, "emission_peak_if_radiative_eV": 2.36, "emission_width_at_300_K_eV": 0.83}}, "ground_state": {"method": "r²SCAN", "program": "our DFT code", "energy_above_hull_meV_per_atom": 69, "magnetic_order": "none"}, "notes_on_the_results": {"notes": ["Aligned by the mean electrostatic potential, HSE06's valence-band top lies 0.83 eV below r²SCAN's, and its conduction-band bottom 0.41 eV above r²SCAN's, whose gap is 4.74 eV with the supercell's settings. Unless it is said below, a deep level stays put while those edges move, so its depth changes by that edge's shift.", "The level (+4/+2) takes more than one electron at once, but there the charge +3 lies 0.06 eV higher, so near that a negative U isn't shown. The level (0/−2) takes more than one electron at once, but there the charge −1 lies 0.03 eV higher, so near that a negative U isn't shown.", "At a charge of +4, it has 6 O at 1.93 to 2.24 Å, and one Si atom has moved 1.8 Å away from it. At a charge of +5, with one unpaired electron and 77% of the atoms' spin on two O, it has 6 O at 1.91 to 2.23 Å, and one Si atom has moved 1.8 Å away from it. At a charge of +2, it has 6 O at 2.01 to 2.17 Å. At a charge of +1, with one unpaired electron and 64% of the atoms' spin on two Zr, it has 6 O at 2.02 to 2.26 Å. At a charge of 0, it has 6 O at 2.05 to 2.25 Å.", "These energies put the crystal 28 meV per atom above its competing phases of other formulas, which is within the functional's error, so it is taken as level with them, which narrows the chemical potentials' range or fixes them. From its element at 0 K, whatever else that would form, it costs 2.16 eV less.", "At a charge of +2 the defect can capture a hole from the valence-band top, which frees 4.31 eV. The atoms then move, by 16.0 amu^½ Å in mass-weighted distance, and give 1.95 eV to phonons, so the emission peaks at 2.36 eV. Of that relaxation, 0.64 eV is the correction for the cell's size, mostly for the ions' polarisation beyond it. The motion and its forces are only those within the cell. By the forces that set off that motion, the phonons' mean energy is 44 meV, and so the Huang–Rhys factor is 45. That makes the band 0.69 eV wide at half its height in the cold, and 0.83 eV at 300 K. The two states' parabolas cross 0.71 eV up, which is the classical barrier to capture without light. Any error in HSE06's gap passes into these energies. This capture is at the level (+3/+2), 4.31 eV above the valence-band top and 1.66 eV below the conduction-band bottom. That isn't among the levels above, since the state at a charge of +3 misses being stable by 0.06 eV where it comes nearest. In that state, with one unpaired electron and 83% of the atoms' spin on two Zr, it has 6 O at 1.92 to 2.32 Å, and one Si atom has moved 1.8 Å away from it. Stiff modes rule the phonons' mean energy, and far softer ones the atoms' motion, so that Huang–Rhys factor can't be trusted. The hole is taken from its band's edge, though by this method it first traps itself in this crystal, by 0.44 eV, which would lower the zero-phonon line by as much. In our tests in GaN, this method's emission peaks were 0.15 to 0.9 eV too low.", "Where Zr has a partly filled d or f shell, its levels are less sure, since r²SCAN misplaces such a shell. That near the conduction-band bottom, and at so high a charge, (0/−2) may not lie in the gap at all, given the error of the correction for the cell's size. At a charge of +5 the correction for the cell's size is 3.9 eV. It takes the charge as a point, and hasn't been tested here at so high a charge, so what rests on that state is less sure than usual.", "At a charge of +5, but for the move of the valence-band top to HSE06's, holes are bound hardly more deeply than in the perfect crystal, if at all, and may lie on the host. So that charge isn't counted. Whether a charge more positive than +4 is stable isn't known, since that turns on an energy that this method can't give.", "These numbers aren't settled, and are only for information. With the Fermi level at the valence-band top, the formation energy came out at −8.73 eV at a charge of +5. Counted from the valence-band top, the runs put the level (+5/+4) at 0.15 eV.", "O₂ is taken as no richer than at 1000 K and 1 bar, and all else is at 0 K. With the Fermi level less than 2.14 eV above the valence-band top its energy is below zero, so it would form until it had pushed the Fermi level back.", "The size correction reaches 2.7 eV, so the energy at a charge of +4 and +3 is less sure. The level (0/−2) lies inside r²SCAN's own conduction band, and would leave the gap if it moved with that edge to HSE06's. By this method, the last electron at a charge of −2 is bound hardly more deeply, if at all, than one that traps itself in the perfect crystal, which gains 0.70 eV with its self-interaction avoided. So it may belong or pass to the host, and that charge may not be stable. Its structure at a charge of −2 isn't described here, and may differ by bonds that are broken or made. Each charge's spin was chosen in PBEsol, at a k-point that splits degenerate levels, so a higher one may be the true one. Only its likeliest places were calculated, so a lower one may have been missed. Only the nearest neighbours are listed, so longer bonds may be left out. HSE06 often makes so wide a gap too narrow, by a few tenths of an eV or, in the widest, by over 2 eV, so levels may lie further from one edge or both than is given, and one just inside the true gap may be missed. The edges' error also passes into the formation energies of charged states, and of those with a shallow or localised carrier.", "The remaining notes are on the crystal's structure and ground state.", "The crystal lies 69 meV per atom above another structure of this formula, a measured one (COD 9005518) in space group I4_1/amd."]}, "run_times": {"this_property": ["Our DFT code, r²SCAN single point (12 atoms, 75 k-points): 5 s on 4 vCPUs (AMD EPYC).", "Our DFT code, HSE06 single point with band energies (12 atoms, 4×4×4 k-mesh, bands at 2 k-points): 21 s on 16 vCPUs (AMD EPYC).", "Our DFT code, r²SCAN single point with band energies (12 atoms, 147 k-points, bands at 4 k-points): 6 s on 4 vCPUs (AMD EPYC).", "Our DFT code, r²SCAN DFPT Γ-point phonons, permittivity and Born charges with their ground state (12 atoms, 75 k-points, further k-points of its own for the field's response): 12 s on 16 vCPUs (AMD EPYC).", "pydefect, finite-size charge corrections, 24 runs: 2 to 4 s each on 4 vCPUs, summing to 68 s.", "Its runs, timed or not, include those on the perfect crystal, and any on an element, but not those behind its hull of competing phases."]}}